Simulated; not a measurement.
{"formula": "BiOSe", "space_group": "I4/mmm", "property": "Bader charges", "method": {"name": "r²SCAN, with Bader's analysis of the density", "program": "our DFT code", "known_error": "In our tests on over 100 crystals, our DFT code's and VASP's mean charges of an element differed by 0.01 e in the median, and by about 0.3 e at most, in perchlorates, where our DFT code's match a calculation with all the electrons."}, "notes": ["A Bader charge is not an oxidation state: in a salt it's usually smaller, and in an alloy it also counts how the atoms share the space.", "Our own script averages the atoms' charges, and gives any maximum of the density on a bond between two like atoms of a non-metal or metalloid to those atoms.", "The values leave out spin–orbit coupling.", "The remaining notes are on the crystal's structure and ground state.", "The ground state's two gaps alone don't show whether spin–orbit coupling has inverted the bands.", "Without spin–orbit coupling, the gap in r²SCAN of a compound of Pb, Bi or Po can be far wider than the real one, as it is in PbTe and Bi₂Te₃.", "With spin–orbit coupling a gap in r²SCAN is usually too narrow, unless the bands are inverted, so it needn't be nearer the real one than the gap without."], "values": {"mean_charges_e": {"Bi": 1.75, "O": -1.23, "Se": -0.52}, "mean_basin_volumes_Å3": {"Bi": 19.9, "O": 12.5, "Se": 29.6}}, "structure": {"cell": {"a": 3.994, "c": 15.541}, "sites": [["Bi", "4e", 0, 0, 0.1694], ["O", "4d", 0, 0.5, 0.25], ["Se", "4e", 0, 0, 0.4246]], "relaxed_in": "r²SCAN", "starting_structure": "a calculated one from the Alexandria database"}, "ground_state": {"method": "r²SCAN", "program": "our DFT code", "energy_above_hull_meV_per_atom": 39, "magnetic_order": "none"}, "run_times": {"this_property": ["Our DFT code, r²SCAN single point with Bader charges (6 atoms, 400 k-points): 5 s on 4 vCPUs (AMD EPYC)."]}}